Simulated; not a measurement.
{"formula": "Sr2BiGaS5", "space_group": "Cmc2_1", "property": "infrared spectrum", "method": {"name": "r²SCAN+rVV10, from the harmonic vibrations at Γ and the Born charges, with the response to a field in r²SCAN", "program": "dft", "known_error": "In our tests of r²SCAN on 200 measured infrared and Raman lines of 41 crystals, half of the frequencies were within 1.6% and nine in ten within 7%, soft ones worst, but no intensity was compared with a measurement."}, "notes": ["By symmetry, the optical modes are 9A2, seen in Raman spectra alone; and 17A1 + 8B1 + 17B2, seen in both Raman and infrared spectra.", "Only a few kinds of bond are examined in naming a mode's motion, so it may also stretch others.", "The lines are at their harmonic, transverse frequencies. Stability away from Γ wasn't calculated. Intensities are areas, averaged over directions and for a mole of the formula as it's written. A relative one has the largest as 100, and is null where symmetry forbids the line. Brackets give the direction of the field that is absorbed. Only the main shares of the kinetic energy are given.", "r²SCAN can greatly overstate the polar distortion of a salt of Pb or Bi, and the frequencies and the static permittivity may then be well off.", "The values leave out spin–orbit coupling."], "caution": "The crystal's structure or ground state is in some doubt; see the notes after the results.", "structure": {"cell": {"a": 3.958, "b": 17.678, "c": 12.447}, "sites": [["Sr", "4a", 0, 0.1125, 0], ["Sr", "4a", 0, 0.1258, 0.3531], ["Bi", "4a", 0, 0.2044, 0.6498], ["Ga", "4a", 0, 0.4492, 0.2617], ["S", "4a", 0, 0.0275, 0.6642], ["S", "4a", 0, 0.2875, 0.9975], ["S", "4a", 0, 0.3242, 0.3153], ["S", "4a", 0, 0.3506, 0.6747], ["S", "4a", 0, 0.4922, 0.9203]], "relaxed_in": "r²SCAN+rVV10", "starting_structure": "a calculated one from the Alexandria database"}, "values": {"infrared_active_lines": 42, "strongest_line_cm-1": 125, "its_intensity_km_per_mol": 699, "total_intensity_km_per_mol": 3936, "highest_polar_longitudinal_frequency_cm-1": 393, "lines": [{"frequency_cm-1": 32, "symmetry": "A1 (∥ c)", "relative_intensity": 1, "raman_active": true, "kinetic_energy": "Bi 40%, S 38%"}, {"frequency_cm-1": 46, "symmetry": "A2", "relative_intensity": null, "raman_active": true, "kinetic_energy": "Bi 91%"}, {"frequency_cm-1": 53, "symmetry": "B2 (∥ b)", "relative_intensity": 0, "raman_active": true, "kinetic_energy": "Bi 60%, Sr 27%"}, {"frequency_cm-1": 58, "symmetry": "A1 (∥ c)", "relative_intensity": 0, "raman_active": true, "kinetic_energy": "Sr 65%, S 20%"}, {"frequency_cm-1": 62, "symmetry": "B1 (∥ a)", "relative_intensity": 9, "raman_active": true, "kinetic_energy": "Bi 62%, Sr 23%"}, {"frequency_cm-1": 72, "symmetry": "B2 (∥ b)", "relative_intensity": 15, "raman_active": true, "kinetic_energy": "S 38%, Sr 35%"}, {"frequency_cm-1": 76, "symmetry": "A2", "relative_intensity": null, "raman_active": true, "kinetic_energy": "Sr 48%, Ga 28%, S 21%"}, {"frequency_cm-1": 78, "symmetry": "A1 (∥ c)", "relative_intensity": 1, "raman_active": true, "kinetic_energy": "Bi 33%, Sr 26%, S 20%"}, {"frequency_cm-1": 83, "symmetry": "A2", "relative_intensity": null, "raman_active": true, "kinetic_energy": "Sr 86%"}, {"frequency_cm-1": 84, "symmetry": "B2 (∥ b)", "relative_intensity": 0, "raman_active": true, "kinetic_energy": "Sr 64%, Bi 16%"}, {"frequency_cm-1": 89, "symmetry": "A1 (∥ c)", "relative_intensity": 10, "raman_active": true, "kinetic_energy": "Sr 42%, S 34%"}, {"frequency_cm-1": 92, "symmetry": "B1 (∥ a)", "relative_intensity": 5, "raman_active": true, "kinetic_energy": "Ga 50%, Sr 28%, S 21%"}, {"frequency_cm-1": 93, "symmetry": "A1 (∥ c)", "relative_intensity": 9, "raman_active": true, "kinetic_energy": "Sr 35%, Bi 28%, S 21%"}, {"frequency_cm-1": 97, "symmetry": "A2", "relative_intensity": null, "raman_active": true, "kinetic_energy": "Ga 40%, Sr 35%, S 21%"}, {"frequency_cm-1": 99, "symmetry": "B2 (∥ b)", "relative_intensity": 2, "raman_active": true, "kinetic_energy": "Ga 34%, Sr 34%, S 25%"}, {"frequency_cm-1": 105, "symmetry": "B1 (∥ a)", "relative_intensity": 0, "raman_active": true, "kinetic_energy": "Sr 97%"}, {"frequency_cm-1": 105, "symmetry": "B2 (∥ b)", "relative_intensity": 10, "raman_active": true, "kinetic_energy": "Bi 34%, Sr 31%, S 23%"}, {"frequency_cm-1": 110, "symmetry": "B2 (∥ b)", "relative_intensity": 3, "raman_active": true, "kinetic_energy": "Sr 57%, Ga 27%"}, {"frequency_cm-1": 117, "symmetry": "A1 (∥ c)", "relative_intensity": 1, "raman_active": true, "kinetic_energy": "Sr 75%"}, {"frequency_cm-1": 125, "symmetry": "B1 (∥ a)", "relative_intensity": 100, "raman_active": true, "kinetic_energy": "S 92%"}, {"frequency_cm-1": 140, "symmetry": "A1 (∥ c)", "relative_intensity": 3, "raman_active": true, "kinetic_energy": "Sr 75%"}, {"frequency_cm-1": 142, "symmetry": "B2 (∥ b)", "relative_intensity": 0, "raman_active": true, "kinetic_energy": "Sr 77%, S 15%"}, {"frequency_cm-1": 144, "symmetry": "A2", "relative_intensity": null, "raman_active": true, "kinetic_energy": "S 89%"}, {"frequency_cm-1": 160, "symmetry": "A1 (∥ c)", "relative_intensity": 2, "raman_active": true, "kinetic_energy": "S 63%, Ga 16%"}, {"frequency_cm-1": 165, "symmetry": "B2 (∥ b)", "relative_intensity": 12, "raman_active": true, "kinetic_energy": "S 59%, Ga 18%, Sr 18%"}, {"frequency_cm-1": 177, "symmetry": "B2 (∥ b)", "relative_intensity": 21, "raman_active": true, "kinetic_energy": "S 89%"}, {"frequency_cm-1": 178, "symmetry": "A1 (∥ c)", "relative_intensity": 2, "raman_active": true, "kinetic_energy": "S 82%"}, {"frequency_cm-1": 184, "symmetry": "B1 (∥ a)", "relative_intensity": 6, "raman_active": true, "kinetic_energy": "S 97%"}, {"frequency_cm-1": 187, "symmetry": "A1 (∥ c)", "relative_intensity": 37, "raman_active": true, "kinetic_energy": "S 77%"}, {"frequency_cm-1": 189, "symmetry": "A2", "relative_intensity": null, "raman_active": true, "kinetic_energy": "S 89%"}, {"frequency_cm-1": 194, "symmetry": "A2", "relative_intensity": null, "raman_active": true, "kinetic_energy": "S 86%"}, {"frequency_cm-1": 198, "symmetry": "B2 (∥ b)", "relative_intensity": 35, "raman_active": true, "kinetic_energy": "S 90%"}, {"frequency_cm-1": 198, "symmetry": "B1 (∥ a)", "relative_intensity": 71, "raman_active": true, "kinetic_energy": "S 77%, Sr 21%"}, {"frequency_cm-1": 219, "symmetry": "A1 (∥ c)", "relative_intensity": 42, "raman_active": true, "kinetic_energy": "S 86%"}, {"frequency_cm-1": 221, "symmetry": "A2", "relative_intensity": null, "raman_active": true, "kinetic_energy": "S 96%"}, {"frequency_cm-1": 223, "symmetry": "B2 (∥ b)", "relative_intensity": 35, "raman_active": true, "kinetic_energy": "S 89%"}, {"frequency_cm-1": 226, "symmetry": "B1 (∥ a)", "relative_intensity": 7, "raman_active": true, "kinetic_energy": "S 98%"}, {"frequency_cm-1": 251, "symmetry": "A1 (∥ c)", "relative_intensity": 11, "raman_active": true, "kinetic_energy": "S 92%"}, {"frequency_cm-1": 252, "symmetry": "B2 (∥ b)", "relative_intensity": 3, "raman_active": true, "kinetic_energy": "S 87%"}, {"frequency_cm-1": 255, "symmetry": "A1 (∥ c)", "relative_intensity": 0, "raman_active": true, "kinetic_energy": "S 98%"}, {"frequency_cm-1": 269, "symmetry": "B1 (∥ a)", "relative_intensity": 39, "raman_active": true, "kinetic_energy": "S 78%, Ga 22%", "motion": "stretches Ga–S"}, {"frequency_cm-1": 270, "symmetry": "A2", "relative_intensity": null, "raman_active": true, "kinetic_energy": "S 79%, Ga 21%", "motion": "stretches Ga–S"}, {"frequency_cm-1": 274, "symmetry": "B2 (∥ b)", "relative_intensity": 0, "raman_active": true, "kinetic_energy": "S 91%"}, {"frequency_cm-1": 285, "symmetry": "B2 (∥ b)", "relative_intensity": 17, "raman_active": true, "kinetic_energy": "S 93%"}, {"frequency_cm-1": 285, "symmetry": "A1 (∥ c)", "relative_intensity": 2, "raman_active": true, "kinetic_energy": "S 92%"}, {"frequency_cm-1": 300, "symmetry": "A1 (∥ c)", "relative_intensity": 7, "raman_active": true, "kinetic_energy": "S 89%"}, {"frequency_cm-1": 304, "symmetry": "B2 (∥ b)", "relative_intensity": 0, "raman_active": true, "kinetic_energy": "S 94%"}, {"frequency_cm-1": 318, "symmetry": "B2 (∥ b)", "relative_intensity": 21, "raman_active": true, "kinetic_energy": "S 71%, Ga 26%", "motion": "stretches Ga–S"}, {"frequency_cm-1": 321, "symmetry": "A1 (∥ c)", "relative_intensity": 2, "raman_active": true, "kinetic_energy": "S 69%, Ga 30%", "motion": "stretches Ga–S"}, {"frequency_cm-1": 376, "symmetry": "A1 (∥ c)", "relative_intensity": 18, "raman_active": true, "kinetic_energy": "S 71%, Ga 29%", "motion": "stretches Ga–S"}, {"frequency_cm-1": 392, "symmetry": "B2 (∥ b)", "relative_intensity": 3, "raman_active": true, "kinetic_energy": "S 69%, Ga 31%", "motion": "stretches Ga–S"}]}, "ground_state": {"method": "r²SCAN+rVV10", "program": "dft", "energy_above_hull_meV_per_atom": 4, "magnetic_order": "none"}, "notes_on_the_results": {"notes": ["The Born charges, as means over directions and each element's atoms, are 2.67 for Sr, 4.24 for Bi, 2.50 for Ga and −2.42 for S. A line's dipole needn't follow from the mean Born charges, since their principal values run from 3.01 to 5.68 for Bi, from 1.75 to 3.05 for Ga and from −4.00 to −1.30 for S.", "The remaining notes are on the crystal's structure and ground state.", "Spin–orbit coupling narrows the gap in r²SCAN+rVV10 little, if at all. In our tests on such compounds of Pb, Bi or Po, that gap was typically 20 to 30% narrower than HSE06's, which may itself be too wide."]}, "run_times": {"this_property": ["r²SCAN+rVV10 finite-difference Γ-point phonons with their ground state (18 atoms, 40 k-points): 2.7 min on 16 vCPUs (AMD EPYC).", "r²SCAN DFPT permittivity and Born charges with their ground state (18 atoms, 40 k-points, further k-points of its own for the field's response): 69 s on 16 vCPUs (AMD EPYC).", "Together these used 62 vCPU-minutes."]}}